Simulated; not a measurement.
{"formula": "CsLi2TcBr8", "space_group": "P-1", "property": "effective masses", "method": {"name": "r²SCAN+rVV10 without spin–orbit coupling or phonons, as the bare bands' conductivity masses, averaged over each edge's carriers at 300 K", "program": "The DFT code and BoltzTraP2 26.3.1", "known_error": "Our tests don't cover masses that fail their checks, or that are from a gap under 0.1 eV."}, "notes": ["Carrier masses, by BoltzTraP2 on the DFT code's bands in r²SCAN+rVV10 without spin–orbit coupling, whose gap is 0.23 eV. They are averaged over the carriers in all of a band edge's valleys at 300 K, with one relaxation time. The figures in these notes are only a guide, and aren't given as values.", "Values are capped at 50 mₑ. A heavier mass is only rough, and the interpolation's noise can make it far too light.", "The remaining notes are on the crystal's structure and ground state.", "Without a U, the gap in r²SCAN+rVV10 of a compound with moments on an open d shell can be several times too narrow.", "r²SCAN+rVV10 can choose the wrong magnetic order, or give one to a crystal that really has none."], "caution": "The crystal's structure or ground state is in some doubt; see the notes after the results.", "values": {"electron_mass_mₑ": null, "hole_mass_mₑ": null}, "structure": {"cell": {"a": 6.151, "b": 6.68, "c": 8.943, "alpha": 80.99, "beta": 102.79, "gamma": 97.11}, "sites": [["Cs", "1a", 0, 0, 0], ["Li", "2i", 0.398, 0.5226, 0.2899], ["Tc", "1f", 0.5, 0, 0.5], ["Br", "2i", 0.273, 0.6569, 0.5242], ["Br", "2i", 0.2517, 0.5122, -0.0045], ["Br", "2i", 0.1601, 0.1691, 0.3631], ["Br", "2i", 0.4374, 0.0791, 0.7551]], "relaxed_in": "r²SCAN+rVV10", "starting_structure": "a calculated one from the Alexandria database"}, "ground_state": {"method": "r²SCAN+rVV10", "program": "dft", "energy_above_hull_meV_per_atom": 80, "magnetic_order": "antiferromagnetic"}, "notes_on_the_results": {"notes": ["Electrons: 0.037 mₑ along a, 5.05 at 7° from the normal to the ac plane and 78 normal to the ab plane, with a harmonic mean of 0.11. Their density-of-states mass, with all bands and valleys, is 2.38 mₑ. At the edge's own wavevector, the next band of its spin lies 1.20 eV higher. Among the states within 0.1 eV of the edge, that vertical distance falls to about 1.06 eV.", "Holes: 0.033 mₑ along a, 11.8 at 5° from the normal to the ac plane and 100 at 3° from the normal to the ab plane, with a harmonic mean of 0.098. Their density-of-states mass, with all bands and valleys, is 2.14 mₑ. At the edge's own wavevector, the next band of its spin lies 0.38 eV lower. Among the states within 0.1 eV of the edge, that vertical distance falls to about 0.28 eV.", "The magnetic cell is twice as large as the crystal's primitive cell. That folds the bands, so the next band can be the same one, brought from another wavevector.", "The interpolation failed our checks on a uniform k-mesh of 90 points, so these masses are from one of 240, with any finer points near the band edges.", "These masses aren't settled, since they fail our usual checks: the electrons' and holes' interpolated slopes are too far from the calculated ones.", "The remaining notes are on the crystal's structure and ground state.", "The crystal's relaxation moved far from the starting structure."]}, "run_times": {"this_property": ["r²SCAN+rVV10 single point with band energies, 28 runs (24 atoms, 64 k-points, spin-polarised): from 15 s (bands at 1 k-point) to 5.5 min (bands at 387 k-points) on 16 vCPUs, summing to 35 min.", "BoltzTraP2, band interpolation and Boltzmann transport (24 atoms, 6 bands, 663 irreducible k-points): 26 s on 4 vCPUs (AMD EPYC).", "BoltzTraP2, band interpolation and Boltzmann transport (24 atoms, 6 bands, 2,235 irreducible k-points): 1.9 min on 32 vCPUs (Intel Xeon).", "Together these used 10 vCPU-hours."]}}